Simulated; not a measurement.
{"formula": "Fr2Sr2BiSb", "space_group": "P4mm", "property": "refractive index and optical absorption", "method": {"name": "r²SCAN with spin–orbit coupling, by independent particles, with the shift that would give HSE06's gap without the coupling, and without excitons, local fields or phonons", "program": "dft", "known_error": "In our tests it missed 15 measured gaps of compounds of Tl, Pb or Bi by 0.4 eV on average, mostly too low, and eight refractive indices were 4% too high."}, "notes": ["Each transition is smeared by 0.1 eV, which limits how well an onset is placed.", "The remaining notes are on the crystal's structure and ground state.", "Nearly all the compounds of Fr from which the hull is built are copies of like elements' compounds, so a missing competing phase is likelier than usual.", "Without spin–orbit coupling, the gap in r²SCAN+rVV10 of a compound of Pb, Bi or Po can be far wider than the real one, as it is in PbTe and Bi₂Te₃.", "With spin–orbit coupling a gap in r²SCAN+rVV10 is usually too narrow, so it needn't be nearer the real one than the gap without."], "caution": "Some of these results are doubtful; see the notes after them.", "structure": {"cell": {"a": 5.721, "c": 8.979}, "sites": [["Fr", "1a", 0, 0, 0], ["Fr", "1b", 0.5, 0.5, 0.26], ["Sr", "2c", 0.5, 0, 0.6347], ["Bi", "1a", 0, 0, 0.4354], ["Sb", "1b", 0.5, 0.5, 0.8233]], "relaxed_in": "r²SCAN+rVV10", "starting_structure": "a guess, made by putting other elements into another crystal's structure, with its cell estimated from like compounds, by learned potentials and a fit to DFT's volumes"}, "values": {"refractive_index_at_long_wavelengths": 2.62, "electronic_permittivity": 6.87, "refractive_index_at_589_nm": 3.25, "refractive_index_at_589_nm_by_polarisation": {"across c": 3.26, "along c": 3.23}, "birefringence_at_long_wavelengths": 0.048, "birefringence_at_589_nm": 0.031, "abbe_number": null, "onset_of_direct_absorption_at_1_per_μm_eV": 1.49, "onset_above_band_gap_eV": 0.48, "onset_of_direct_absorption_at_10_per_μm_eV": 1.99, "direct_absorption_at_589_nm_per_μm": 12, "efficiency_of_an_ideal_solar_cell_0.5_μm_thick_by_direct_absorption_percent": 22.2}, "ground_state": {"method": "r²SCAN+rVV10", "program": "dft", "energy_above_hull_meV_per_atom": 1, "magnetic_order": "none"}, "notes_on_the_results": {"notes": ["Every transition is moved up by 0.11 eV, which without the coupling would make the least direct gap 1.42 eV, as in HSE06. The coupling narrows r²SCAN's least direct gap by 0.38 eV, to 0.93 eV, which the shift makes 1.04 eV. It narrows r²SCAN's band gap by 0.29 eV, and the same change turns the 1.30 eV in HSE06 into 1.01 eV.", "Direct absorption that is under 1 per μm, but can still matter in a thick piece, begins at the least direct gap of 1.04 eV.", "The polarisations' onsets lie close together: their spread, from where one reaches 1 per μm to where all do, is 0.04 eV.", "Up to 8 eV, the mean ε₂, smoothed by 0.1 eV, has a peak of 9.2 at 3.6 eV.", "Light of 589 nm lies above the direct gap, so the index there is the real part of a complex one, which we haven't tested and which can change fast with the wavelength. The mean index rises by 0.0283 from 656 to 486 nm, for an Abbe number of 79.6, which doesn't count, since the crystal absorbs at or near those wavelengths.", "Sunlight (AM1.5G) offers 47.7 mA/cm² above the band gap of 1.01 eV, of which a film 500 nm thick on a mirror, with no reflection at its front, absorbs 33.8. With only the radiative loss of a perfect absorber with that gap, a film's efficiency would be 22.2%.", "Without the coupling, by the same functional and shift, absorption would reach 1 per μm at 1.77 eV, which is 0.47 eV above its band gap of 1.30 eV; the spread between polarisations would be 0.09 eV; at 589 nm the absorption would be 8.7 per μm and the index 3.37; a film's efficiency would be 20.5%."]}, "run_times": {"this_property": ["r²SCAN single point, 2 runs (6 atoms): 9 s (36 k-points) and 20 s (150 k-points) on 4 vCPUs (Intel Xeon).", "r²SCAN single point with band energies, 2 runs (6 atoms, 36 k-points): 21 s (bands at 22 k-points) and 57 s (bands at 65 k-points) on 4 vCPUs (Intel Xeon).", "HSE06 single point with band energies (6 atoms, 75 k-points, bands at 5 k-points): 26 s on 16 vCPUs (Intel Xeon).", "r²SCAN+SOC single point with band energies (6 atoms, 36 k-points, with a search for the band edges over many further k-points): 1.8 min on 16 vCPUs (Intel Xeon).", "r²SCAN+SOC single point with independent-particle optics (6 atoms, 245 k-points, 6,615-point k-mesh for the optics, 118 empty bands): 32 min on 32 vCPUs (Intel Xeon).", "r²SCAN single point with independent-particle optics (6 atoms, 245 k-points, 6,615-point k-mesh for the optics, 59 empty bands): 8.3 min on 16 vCPUs (Intel Xeon).", "r²SCAN single point with independent-particle optics (6 atoms, 64 k-points, 59 empty bands, k·p interpolation between the k-points): 2.6 min on 4 vCPUs (Intel Xeon).", "Together these used 20 vCPU-hours."]}}